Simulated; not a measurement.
{"formula": "CrSnS2", "space_group": "Cm", "property": "altermagnetism and spin splitting", "method": {"name": "r²SCAN+rVV10", "program": "dft", "known_error": "Its classing of a given order agreed with a second analysis for all 137 antiferromagnets in our tests, so it is as sure as the calculated order and structure."}, "notes": ["These values belong to the calculated collinear order, which may well not be the real one, and another order would have others.", "The values leave out spin–orbit coupling.", "The remaining notes are on the crystal's structure and ground state.", "Without a U, r²SCAN+rVV10 can turn an insulating sulfide or selenide with moments into a metal, as r²SCAN did GaV₄S₈ in our tests, though most such metals had no gap in HSE06 either.", "r²SCAN+rVV10 can give a metal moments that are too large, or that the real one lacks, and can choose the wrong order."], "caution": "The crystal's structure or ground state is in some doubt; see the notes after the results.", "structure": {"cell": {"a": 5.873, "b": 3.452, "c": 8.005, "beta": 96.5}, "sites": [["Cr", "2a", 0, 0, 0], ["Sn", "2a", 0.2603, 0, 0.5018], ["S", "2a", 0.3103, 0, 0.8327], ["S", "2a", 0.6916, 0, 0.1666]], "relaxed_in": "r²SCAN+rVV10", "starting_structure": "a calculated one from the Alexandria database"}, "values": {"is_altermagnet": false, "largest_spin_moment_within_a_sphere_μB": 2.64}, "ground_state": {"method": "r²SCAN+rVV10", "program": "dft", "energy_above_hull_meV_per_atom": 59, "magnetic_order": "antiferromagnetic"}, "notes_on_the_results": {"notes": ["In the calculated order, spins are opposed in half of the Cr–Cr pairs at 3.41 Å and in none at 3.45 Å. The real crystal's pattern can be another.", "It isn't an altermagnet, since a translation takes one spin's atoms to the other's, which makes the two spins' bands the same at every k-point. None of the orders that were searched is one.", "The remaining notes are on the crystal's structure and ground state.", "Another structure of this formula, one from Alexandria in space group R-3m, lies 25 meV per atom below the crystal.", "In its magnetic order, a distortion shifts atoms by up to 0.04 Å, which is averaged out in the structure that is given."]}}